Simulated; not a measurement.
{"formula": "LaRhSi2", "space_group": "P2_1/m", "property": "optical response and colour of a metal", "method": {"name": "r²SCAN", "program": "dft", "known_error": "In our tests on 21 metals, its reflectance near 633 nm missed the measured one by 4 percentage points in the median, but by 19 to 28 in copper, TiN and AuAl₂, and in an earlier test by 38 in VN."}, "notes": ["The spectrum is that of independent particles, without local fields or spin–orbit coupling. The free electrons' damping isn't calculated, but taken as 0.1 eV. The transitions between bands are smeared by 0.1 eV, and their lifetimes, which would smooth peaks and dips, are left out.", "A reflectance is a flat surface's at normal incidence, and the colour is that of its mirror reflection in daylight. They and ε are means over polarisations. The film is free-standing and has that mean ε, and the sunlight is AM1.5G. The sphere is far smaller than the wavelength, and a value for a range is a mean over photon energy.", "r²SCAN misplaces the f levels of La, so the transitions from or to them are unreliable.", "The lowest plasmon is taken as the first energy at which ε₁ rises through zero with an ε₂ under 2, or under 5 if that zero is sharp. The strongest peak of energy loss can lie far higher. Over 8 eV ε₁ often grazes zero, so the plasmon can be many eV wide, and another zero could have counted. Its energy hasn't been tested against measurement."], "caution": "The crystal's structure or ground state is in some doubt; see the notes after the results.", "values": {"unscreened_plasma_energy_of_free_electrons_eV": 2.76, "least_unscreened_plasma_energy_over_polarisations_eV": 2.38, "polarisation_of_plasmon_and_onset": "in the direction in which the crystal conducts best", "lowest_plasmon_eV": 15.5, "interband_onset_eV": null, "reflectance_percent": {"450 nm": 43, "550 nm": 47, "633 nm": 46, "650 nm": 47}, "permittivity_at_633_nm": {"ε1": 4.7, "ε2": 16}, "interband_ε2": {"0.5 eV": 46, "0.75 eV": 32, "1 eV": 26, "1.25 eV": 21, "1.5 eV": 19, "2 eV": 16, "3 eV": 13, "5 eV": 8.4}, "colour_CIELAB": {"L*": 74, "a*": -1, "b*": 3, "C*": 4}, "sunlight_absorbed_by_an_opaque_piece_percent": 49, "daylight_through_a_10_nm_film_percent": 28, "width_of_hyperbolic_range_eV": 0.0, "absorption_of_a_small_sphere_in_water_um2_per_um3": {"400 to 700 nm": 15, "700 to 1350 nm": 6.1}, "mean_interband_ε2_from_800_to_2500_nm": 27}, "structure": {"cell": {"a": 4.518, "b": 4.131, "c": 8.378, "beta": 101.63}, "sites": [["La", "2e", 0.0819, 0.25, 0.1965], ["Rh", "2e", 0.376, 0.25, 0.6124], ["Si", "2e", 0.4645, 0.25, 0.9125], ["Si", "2e", 0.8303, 0.25, 0.5122]], "relaxed_in": "r²SCAN", "starting_structure": "a guess, made by putting other elements into another crystal's structure, and relaxing or resizing it with learned potentials"}, "ground_state": {"method": "r²SCAN", "program": "dft", "energy_above_hull_meV_per_atom": 18, "magnetic_order": "none"}, "notes_on_the_results": {"notes": ["The free electrons' plasma energy is 2.76 eV (3.0 along b, 2.8 along a and 2.4 perpendicular to the ab plane). The plasmon is given for light polarised in the direction in which the crystal conducts best. That polarisation's ε₁ first rises through zero at 0.88 eV, but with an ε₂ of 28 that is too damped to count as a plasmon. The lowest zero that is sharp, or has little loss, is the plasmon at 15.50 eV.", "For light polarised in the direction in which the crystal conducts best, the ε₂ of the transitions between bands is already over 1 at 0.3 eV, the lowest energy that is looked at, so no onset is given. A clear window, in which it stays under 1 just above the plasmon, is looked for only where the plasmon lies under 5 eV.", "At 633 nm, depending on the polarisation, the reflectance runs from 45 to 48%, a contrast of 3 points.", "The absorption of a small sphere of it in water has no strong, clear peak between 0.5 and 5 eV, but rises to 54 μm² per μm³ by 5 eV. The sphere's plasmon needs ε₁ near −3.5 and a small ε₂.", "From 3.81 eV to 6.16 eV, ε₁ is negative for one polarisation and positive for another, and that is the widest of several such stretches. But to count as hyperbolic it has to be larger in size than ε₂ in both, and no such range is 0.05 eV wide. Within that stretch it comes nearest at 5.28 eV, where ε is −0.97 + 7.9i along b and 1.0 + 8.3i perpendicular to the bc plane.", "The remaining notes are on the crystal's structure and ground state.", "Another structure of this formula, one built by analogy with a form of PrRhSi₂, in space group Cmcm, lies 13 meV per atom below the crystal."]}, "run_times": {"this_property": ["r²SCAN single point with independent-particle optics (8 atoms, 420 k-points, 210-point k-mesh for the optics, 117 bands, k·p interpolation between the k-points): 1.9 min on 4 vCPUs (AMD EPYC)."]}}